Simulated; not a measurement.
{"formula": "Na2SrCeBr8", "space_group": "P2/m", "property": "orbital make-up of the electronic states", "method": {"name": "r²SCAN+rVV10, with Löwdin's projections of the states", "program": "our DFT code", "known_error": "In our tests on 61 crystals, our DFT code and VASP agreed within 0.05 eV on a centre and 1 point on a share nine times in ten, but another choice of orbitals often changes a share by 10 to 60% of itself, and typically moves a centre by 0.1 eV, or by 0.3 for an early metal's d and 0.7 for a metal's p."}, "notes": ["Our DFT code projects the states on free atoms' orbitals, made orthogonal by Löwdin's method, and our own script averages over energy, so counts and shares are approximate.", "A shell's centre is the mean energy of the middle 80% of its filled states, over all its element's atoms, and its marks are the means around their 10% and 90% points. Its count includes its share of the bonds, so a formally empty shell has one too.", "Energies are from the valence-band top, and states are counted down to −12 eV, or −17 for Ce 5d and Br 4p. A shell may have gaps between its marks, so its centre is a mean and needn't be a level. Weight in a distant band can pull a mark far out, and the centre too.", "The shares of the highest filled and the lowest empty state are means over any states that are degenerate with them. Those within 0.3 eV can differ, since a flatter band nearby can outweigh that state.", "The rest of the states lies in shells that aren't named, such as most elements' outer s, or in no orbital, as between the atoms. Most metals' empty p shells aren't projected on, so their neighbours' counts and shares take in part of that weight.", "The empty d shell of Sr is projected on for the shares, and not for the counts.", "The d shells of Sr and Ce are wide enough to take in part of the neighbours' states, so their weight in the filled states can be too high.", "These states are calculated without spin–orbit coupling, which would split Br 4p and Ce 4f.", "The remaining notes are on the crystal's structure and ground state.", "r²SCAN leaves the 4f electron of trivalent Ce at the Fermi level, which can make an insulator a metal. A partly filled 4f shell has several states in r²SCAN, and a calculation can end in one that is up to 0.1 eV per atom above the lowest."], "caution": "The crystal's structure or ground state is in some doubt; see the notes after the results.", "structure": {"cell": {"a": 6.575, "b": 8.861, "c": 6.92, "beta": 91.61}, "sites": [["Na", "2i", 0, 0.24, 0], ["Sr", "1g", 0.5, 0, 0.5], ["Ce", "1h", 0.5, 0.5, 0.5], ["Br", "2m", 0.2384, 0, 0.1526], ["Br", "2n", 0.2518, 0.5, 0.1688], ["Br", "4o", 0.2568, 0.273, 0.6531]], "relaxed_in": "r²SCAN+rVV10", "starting_structure": "a calculated one from the Alexandria database"}, "values": {"filled_shells": {"Ce 5d": {"electrons_per_atom": 2.0, "centre_eV": null, "lower_mark_eV": null, "upper_mark_eV": -1.8}, "Ce 4f": {"electrons_per_atom": 1.0, "centre_eV": -1.44, "lower_mark_eV": -2.0, "upper_mark_eV": -0.8}, "Br 4p": {"electrons_per_atom": 5.5, "centre_eV": -1.56, "lower_mark_eV": -2.7, "upper_mark_eV": -0.4}}, "shares_within_0.3_eV_of_the_valence_band_top_percent": {"Br 4p": 96, "Sr 4d": 2, "Ce 4f": 1, "the rest": 1}, "shares_within_0.3_eV_of_the_conduction_band_bottom_percent": {"Ce 4f": 96, "Br 4p": 3}, "shares_of_the_highest_filled_state_percent": {"Br 4p": 99, "the rest": 1}, "shares_of_the_lowest_empty_state_percent": {"Ce 4f": 100}}, "ground_state": {"method": "r²SCAN+rVV10", "program": "our DFT code", "energy_above_hull_meV_per_atom": 54, "magnetic_order": "none"}, "notes_on_the_results": {"notes": ["Part of Ce 5d lies far down, among the s bands, which pull its lower mark down to −14.0 eV, and can pull its centre too, which comes out at −3.72 eV, so neither is given as a value.", "The remaining notes are on the crystal's structure and ground state.", "At its size, the gap in r²SCAN+rVV10 is typically 20 to 40% too narrow, by our tests, and can be under half the real one.", "Its Ce comes out tetravalent, with no moment, which is doubtful in a compound without N, O, F or Cl: in our tests Ce was trivalent in all 30 such compounds that had a gap and a measured structure, though most of their formulas ask for that. So the real crystal, if it exists, may have moments on Ce, and then a narrower gap or none, whatever the method's usual error."]}, "run_times": {"this_property": ["Our DFT code, r²SCAN+rVV10 single point with density of states, 2 runs (12 atoms, 100 k-points, 504-point k-mesh for the density of states): 69 s each on 16 vCPUs (Intel Xeon).", "Of these, the runs added for the analysis of the shells (methods run: r²SCAN+rVV10) used 18 vCPU-minutes.", "Of these, the runs added for the analysis of the band edges (methods run: r²SCAN+rVV10) used 18 vCPU-minutes.", "A calculation may also rest on runs that weren't added for it."]}}